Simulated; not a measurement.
{"formula": "CrPaCl6", "space_group": "C2/m", "property": "Bader charges", "method": {"name": "r²SCAN+U+rVV10 (U = 1 eV on Cr), with Bader's analysis of the density", "program": "our DFT code", "known_error": "In our tests on over 100 crystals, our DFT code's and VASP's mean charges of an element differed by 0.01 e in the median, and by about 0.3 e at most, in perchlorates, where our DFT code's match a calculation with all the electrons."}, "notes": ["A Bader charge is not an oxidation state: in a salt it's usually smaller, and in an alloy it also counts how the atoms share the space.", "Our own script averages the atoms' charges, and gives any maximum of the density on a bond between two like atoms of a non-metal or metalloid to those atoms.", "The values leave out spin–orbit coupling.", "The remaining notes are on the crystal's structure and ground state.", "Few compounds of Pa have been made, so a missing competing phase is likelier than usual.", "A partly filled 5f shell has several states in r²SCAN, and a calculation can end in one that is up to 0.1 eV per atom above the lowest, with another gap and another ranking of the magnetic orders.", "r²SCAN puts the filled 5f levels of protactinium too high and the empty ones too low, so the real gap may be much wider than r²SCAN's, as it was by 1.5 to 2 eV in our tests of three dioxides.", "With spin–orbit coupling a gap in r²SCAN+U+rVV10 is usually too narrow, so it needn't be nearer the real one than the gap without.", "r²SCAN+U+rVV10 can choose the wrong magnetic order, or give one to a crystal that really has none."], "caution": "The crystal's structure or ground state is in some doubt; see the notes after the results.", "structure": {"cell": {"a": 6.523, "b": 10.756, "c": 6.513, "beta": 109.45}, "sites": [["Cr", "2a", 0, 0, 0], ["Pa", "2d", 0, 0.5, 0.5], ["Cl", "4i", 0.2608, 0, 0.7481], ["Cl", "8j", 0.221, 0.16, 0.2295]], "relaxed_in": "r²SCAN+U+rVV10 (U = 1 eV on Cr)", "starting_structure": "a calculated one from the Alexandria database"}, "values": {"mean_charges_e": {"Cr": 1.41, "Pa": 2.49, "Cl": -0.65}, "mean_basin_volumes_Å3": {"Cr": 11.4, "Pa": 19.8, "Cl": 30.5}}, "ground_state": {"method": "r²SCAN+U+rVV10", "program": "our DFT code", "energy_above_hull_meV_per_atom": 41, "magnetic_order": "ferromagnetic", "kind_of_order_is_decided_in_this_method": false}, "notes_on_the_results": {"notes": ["The remaining notes are on the crystal's structure and ground state.", "The ground state's moments on protactinium are the spins alone, without the orbital moments that spin–orbit coupling brings. The real moments on protactinium, and their order, may be quite different, or they may vanish.", "The magnetic order is undecided, since the lowest states are too close to rank with confidence."]}, "run_times": {"this_property": ["Our DFT code, r²SCAN+U+rVV10 single point with Bader charges (8 atoms, 192 k-points, spin-polarised): 18 s on 16 vCPUs (Intel Xeon)."]}}